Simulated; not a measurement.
{"formula": "Gd5Pt3", "space_group": "P6_3/mcm", "property": "relaxed structure and formation energy", "method": {"name": "r²SCAN", "program": "our DFT code", "known_error": "On alloys and other crystals with few anions or none in our tests, it missed measured formation enthalpies by 0.05 eV per atom and volumes by 1.5% on average. Its competing phases and elements may have used any of our builds. Put on one zero, their energies agreed within 0.13 meV per atom in nine of ten, but about one magnetic run in fifty ended in another state."}, "notes": ["A learned potential took the relaxation's first steps, and DFT finished it. No distortion of lower symmetry was looked for, except any that an order of spins or orbitals brings, so the crystal may be unstable against one.", "The values with spin–orbit coupling rest on a further run, with no atom moved and the spins started along c. All the others leave it out. In our tests on six compounds, our DFT code and VASP differed by 0.01 eV per atom on average in the coupling's effect on the formation energy.", "The hull is built from a list of measured and predicted phases of these elements, in the same method. Most of those were relaxed by a learned potential and then loosely by DFT, which in a few left the potential's cell as it was.", "In our tests the cohesive energies of 22 transition metals missed by 0.4 eV per atom on average, and a compound carries its elements' errors in proportion.", "The states at the Fermi level are averaged over about 0.1 eV.", "A label such as Gd1 counts that element's sites, in the structure's order.", "The formation energy is relative to ferromagnetic hcp Gd and fcc Pt.", "Our list of phases has no other structure of this formula, so none was compared.", "r²SCAN can choose the wrong magnetic order in a metal."], "values": {"formation_energy_eV_per_atom": -0.976, "energy_above_hull_meV_per_atom": 38, "cohesive_energy_eV_per_atom": 5.62, "band_gap_eV": 0.0, "states_at_fermi_level_per_eV_per_atom": 0.78, "unenhanced_sommerfeld_coefficient_mJ_per_K2_per_mol_of_atoms": 1.85, "density_g_per_cm3": 11.46, "volume_Å3_per_atom": 24.85, "magnetic_order": "ferromagnetic", "kind_of_order_is_decided_in_this_method": true, "net_moment_μB_per_formula_unit": 38.01, "formation_energy_with_spin_orbit_eV_per_atom": -0.963, "band_gap_with_spin_orbit_eV": 0.0, "states_at_fermi_level_with_spin_orbit_per_eV_per_atom": 0.82, "dimensions_of_bonding": 3, "is_polar": false, "nearest_neighbours_Å": {"Gd–Pt": 2.91}, "neighbours": {"Gd1": "6 Pt at 3.06 Å and 8 Gd (2 at 3.20 and 6 at 3.58 Å)", "Gd2": "5 Pt (2 at 2.91, 1 at 2.99 and 2 at 3.40 Å) and 6 Gd (4 at 3.58 and 2 at 3.75 Å)", "Pt": "9 Gd at 2.91 to 3.40 Å"}, "shortest_distances_of_other_pairs_Å": {"Pt–Pt": 3.69}, "lowest_mixture_of_other_formulas": [{"formula": "Gd3Pt2", "space_group": "R-3", "share_of_atoms": 0.75, "formation_energy_eV_per_atom": -1.068, "structure_is_by_analogy": true}, {"formula": "Gd7Pt3", "space_group": "P6_3mc", "share_of_atoms": 0.25, "formation_energy_eV_per_atom": -0.853, "structure_is_by_analogy": true}], "energy_above_that_mixture_meV_per_atom": 38}, "structure": {"cell": {"a": 8.469, "c": 6.4}, "sites": [["Gd", "4d", "1/3", "2/3", 0], ["Gd", "6g", 0.2555, 0, 0.25], ["Pt", "6g", 0.609, 0, 0.25]], "relaxed_in": "r²SCAN", "before_relaxation": {"source": "a calculated one from the Open Quantum Materials Database", "space_group": "P6_3/mcm", "cell": {"a": 8.422, "c": 6.232}, "sites": [["Gd", "4d", "1/3", "2/3", 0], ["Gd", "6g", 0.245, 0, 0.25], ["Pt", "6g", 0.6041, 0, 0.25]]}}, "notes_on_the_results": {"notes": ["The relaxed crystal is itself among the listed phases, one built by analogy with a form of Tb₅Pt₃."]}, "run_times": {"relaxation_and_ground_state": ["Our DFT code, r²SCAN single point, 13 runs (16 atoms, spin-polarised): from 26 s (36 k-points) to 4.8 min (150 k-points, light settings) on 4 vCPUs, summing to 23 min.", "Our DFT code, r²SCAN single point, 3 runs (32 atoms, spin-polarised): from 4 s (75 k-points, light settings) to 8 s (108 k-points, light settings) on one H100 GPU, summing to 18 s.", "Our DFT code, r²SCAN relaxation (16 atoms, 150 k-points, spin-polarised, 4 steps): 70 s on 4 vCPUs (Intel Xeon 6975P-C).", "Our DFT code, r²SCAN relaxation, 2 runs (spin-polarised): 6 s (16 atoms, 150 k-points, 6 steps) and 9 s (32 atoms, 75 k-points, 8 steps) on one H100 GPU.", "Our DFT code, r²SCAN relaxation (32 atoms, 144 k-points, spin-polarised, 7 steps): 3.8 min on 16 vCPUs (AMD EPYC).", "Our DFT code, r²SCAN single point with band energies (16 atoms, 288 k-points, bands at 78 k-points, spin-polarised): 4 s on one H100 GPU.", "Our DFT code, r²SCAN single point with density of states (16 atoms, 80 k-points, 640-point k-mesh for the density of states, spin-polarised): 84 s on 4 vCPUs (Intel Xeon 6975P-C).", "Our DFT code, r²SCAN+SOC single point with density of states (16 atoms, 80 k-points, 640-point k-mesh for the density of states): 39 s on one H100 GPU.", "Together these used 2.7 vCPU-hours and 77 s of an H100."]}}